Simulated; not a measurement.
{"formula": "Cr4SnGeN2", "space_group": "P-6m2", "property": "orbital make-up of the electronic states", "method": {"name": "r²SCAN, with Löwdin's projections of the states", "program": "our DFT code", "known_error": "In our tests on 61 crystals, our DFT code and VASP agreed within 0.05 eV on a centre and 1 point on a share nine times in ten, but another choice of orbitals often changes a share by 10 to 60% of itself, and typically moves a centre by 0.1 eV, or by 0.3 for an early metal's d and 0.7 for a metal's p."}, "notes": ["Our DFT code projects the states on free atoms' orbitals, made orthogonal by Löwdin's method, and our own script averages over energy, so counts and shares are approximate.", "A shell's centre is the mean energy of the middle 80% of its filled states, over all its element's atoms, and its marks are the means around their 10% and 90% points. Its count includes its share of the bonds, so a formally empty shell has one too.", "What a shell has below the lowest energy that is counted, as in the 2s bands of N, O and F, is left out, so its count can be short.", "Energies are from the Fermi level, and states are counted down to −12 eV, or −17 for Sn 5s and Ge 4s. A shell may have gaps between its marks, so its centre is a mean and needn't be a level. Weight in a distant band can pull a mark far out, and the centre too.", "Densities of states are of both spins, and are converged to about 5%, except beside narrow peaks and in dips. Those at the Fermi level are averaged over about 0.1 eV, so beside a steep edge they take in its tail.", "The rest of the states lies in shells that aren't named, such as most elements' outer s, or in no orbital, as between the atoms. Most metals' empty p shells aren't projected on, so their neighbours' counts and shares take in part of that weight.", "These states are calculated without spin–orbit coupling, which would split Sn 5p.", "The remaining notes are on the crystal's structure and ground state.", "r²SCAN can give a metal moments that are too large, or that the real one lacks, and can choose the wrong order.", "r²SCAN's large moments on Cr made several metals' volumes over 5% too large in our tests.", "r²SCAN puts the magnetic metals Cr, Fe and Co too low in energy beside many of their compounds, so this crystal's energy above the hull may be too high."], "structure": {"cell": {"a": 3.061, "c": 12.484}, "sites": [["Cr", "2g", 0, 0, 0.3441], ["Cr", "2h", "1/3", "2/3", 0.1801], ["Sn", "1a", 0, 0, 0], ["Ge", "1d", "1/3", "2/3", 0.5], ["N", "2i", "2/3", "1/3", 0.2533]], "relaxed_in": "r²SCAN", "starting_structure": "a calculated one from the Open Quantum Materials Database"}, "values": {"filled_shells": {"Cr 3d": {"electrons_per_atom": 4.8, "centre_eV": -2.81, "lower_mark_eV": -6.4, "upper_mark_eV": -0.8}, "Sn 5s": {"electrons_per_atom": 1.4, "centre_eV": -8.33, "lower_mark_eV": -11.8, "upper_mark_eV": -3.6}, "Sn 5p": {"electrons_per_atom": 2.8, "centre_eV": -4.33, "lower_mark_eV": -9.2, "upper_mark_eV": -1.4}, "Ge 4s": {"electrons_per_atom": 1.4, "centre_eV": -9.14, "lower_mark_eV": -11.7, "upper_mark_eV": -5.0}, "Ge 4p": {"electrons_per_atom": 2.9, "centre_eV": -3.63, "lower_mark_eV": -8.0, "upper_mark_eV": -0.9}, "N 2p": {"electrons_per_atom": 4.2, "centre_eV": -6.14, "lower_mark_eV": -7.4, "upper_mark_eV": -3.5}}, "states_at_the_fermi_level_per_eV_per_atom": 0.13, "mean_states_per_eV_per_atom_in_ranges_from_the_fermi_level": {"−1.5 to 0 eV": 0.52, "−0.3 to 0 eV": 0.13, "0 to 0.3 eV": 0.24, "0 to 1.5 eV": 0.71}, "shares_at_the_fermi_level_percent": {"Cr 3d": 65, "Ge 4p": 14, "Sn 5p": 10, "N 2p": 4, "Ge 4s": 1, "Sn 5s": 1, "the rest": 4}, "states_at_the_fermi_level_per_eV_per_atom_of_its_element": {"Cr 3d": 0.18, "Sn 5s": 0.01, "Sn 5p": 0.11, "Ge 4s": 0.011, "Ge 4p": 0.15, "N 2p": 0.024}}, "ground_state": {"method": "r²SCAN", "program": "our DFT code", "energy_above_hull_meV_per_atom": 120, "magnetic_order": "antiferromagnetic"}, "notes_on_the_results": {"notes": ["Within 1.5 eV of the Fermi level the density of states, per eV and atom and averaged over about 0.1 eV, is highest (1.23) at +1.30 eV. Within 1.5 eV of the Fermi level it is lowest (0.13) at −0.15 eV."]}, "run_times": {"this_property": ["Our DFT code, r²SCAN single point with density of states (8 atoms, 507 k-points, 3,750-point k-mesh for the density of states, spin-polarised): 72 s on 16 vCPUs (Intel Xeon)."]}}